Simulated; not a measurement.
{"property": "capture of carriers at a defect's level", "host": "wurtzite GaN", "formula": "GaN", "space_group": "P6_3mc", "defect": "Mg on a site of Ga next to Zn on a site of Ga", "symbol": "Mg_Ga–Zn_Ga", "level": "(0/-1)", "series": ["Capture at the levels of Mg_Ga–Zn_Ga in wurtzite GaN", "Capture at the (0/-1) level of Mg_Ga in wurtzite GaN, alone and with a neighbouring defect", "Capture at the (0/-1) level of Zn_Ga in wurtzite GaN, alone and with a neighbouring defect"], "method": "Every value is calculated by DFT, and not measured, in our plane-wave PAW DFT code. Each is under its method's name: the screened hybrid HSE06; DD-r²SCAN, which is r²SCAN with a share of 1/ε∞ = 0.184 of unscreened exact exchange; the middle-range hybrid HISS; or plain r²SCAN, whose gap is too narrow. The cell has 156 sites, on r²SCAN's lattice, with one mean-value k-point and smooth cutoffs centred on 480 eV (HSE06 and HISS) and 510 eV (DD-r²SCAN and r²SCAN). Each charge's start came from a search of many sites, shapes and spins in r²SCAN and HSE06, on an earlier build. HSE06 relaxed those starts. To find two states that a downhill path joins, one charge's structure is then given the other charge and relaxed. Each method relaxed both states at those spins, and followed each along the line through the minima, with closed shells kept unpolarised. Lower electronic states were searched for at both minima's structures, and not at the other points. The points take a looser SCF tolerance than the default, which moved a test's energy by under 0.2 meV. Where the carrier leaves its orbital on the defect, the difference of the two curves is extended as a straight line. Levels have Kumagai and Oba's correction (Phys. Rev. B 89, 195205), and count from that method's own band edges. The ions beyond the cell are added, as a second vibration that a point charge displaces, to the relaxation energies, Huang–Rhys factors, light, barriers and cross-sections. Cross-sections follow Alkauskas, Yan and Van de Walle (Phys. Rev. B 90, 075202), on each method's anharmonic curves. All take HSE06's electron–phonon coupling with the bands within 26 meV of the edge, uncorrected for the cell's charge, and a point charge's Sommerfeld factor at HSE06's harmonic mean mass. That analysis is by our own code. There is no spin–orbit coupling, dispersion term, vibrational entropy or narrowing of the gap by vibrations.", "lab_check": {"result": "This kind missed most of the marks that were set before it was compared with measurements. Only its levels passed. The figures are HSE06's, mostly for Si, Ge and GaN, and no gate oxide or silicon nitride was checked.", "levels": "Passed in HSE06 and DD-r²SCAN, and missed in the other two. 55 of 57 were found, and missed by 0.13 eV on average (10% of the gap), and by up to 0.67. DD-r²SCAN's missed by 0.13, HISS's by 0.18 and r²SCAN's by 0.28. Differences within a host missed by 0.14 eV, which is 90% of their mean size, though those over 0.2 eV had the right sign in 93% of pairs. The only three in oxides (Ga₂O₃ and ZnO) were all about 0.4 eV too shallow (34 to 71% of their depth). HSE06's gaps of GaN and AlN are 8% too narrow, and the other hybrids' 5 to 16% too wide. Oxides' gaps may be further off.", "relaxation_energies": "Missed. 20 were too large by 0.17 eV on average (53% of the measured mean), as an offset and not a factor, and the other hybrids' were larger still. In GaN about 0.07 eV of that comes from how the measured ones are defined. Changes within a host were good to 28%, and those over 0.1 eV had the right sign in 96% of pairs. Ten phonon energies were 37% too low, largely as they leave out the ions beyond the cell.", "light": "Missed. All 16 energies were too low, by 0.45 eV on average (17%; DD-r²SCAN's missed by 12% and HISS's by 11%) and by up to 1.3 in ZnO, though changes over 0.2 eV within a host all had the right sign. Ten widths in GaN were within 11% on average, but their order was unreliable.", "cross_sections": "Missed badly. 30 of 44 got a value. The 16 that release under three times their relaxation energy were off by a median factor of 10, and by up to 10⁵. The other 14 were off by a median factor of about 6,000, and by up to 10¹⁰ or more, nearly all too low, as were all 7 at attractive centres.", "barriers": "Missed. The cross-sections' own had a value for only 11, which missed by 0.02 eV on average, or as much as their size. Of the 16 classical barriers on the curves, 8 were under 0.1 eV, and the rest were 0.12 to 2.3 eV. So a high barrier or a small cross-section here doesn't show that the real capture is slow."}, "known_error": "A random sample, of 69 levels of 25 defects, was repeated in HSE06 in a cell about twice as large, at one k-point. In gaps over 2 eV the levels moved by 0.3% of the gap on average, the relaxation energies by 1.5% of their mean and the barriers by 5% of theirs. In narrower gaps those were 1.3%, 7% and 27%, the last mostly in a few cases. Cross-sections typically moved under twofold, but at worst by over 10⁵ (in Ge). By the later, fuller set of those repeats, about one in nine distances between the minima, and one in seven Huang–Rhys factors, moved by 10% or more. Searching 26 crossings in all coordinates changed their barriers by about 20% of their mean, and lowered 5 by over 0.1 eV. In a small cell, VASP's HSE06 repeated 172 sums of the two relaxation energies to 0.3% of their mean in the wider gaps, and to 0.5% in the narrower. In one more it ended in another electronic state, and was 55% higher. A barrier that rests on an extended curve is rough. Searching 61 defects again, with three times the random moves, found a lower state at 7 of their 183 stable charges (4%).", "definitions": "Q is the mass-weighted distance along the straight line from the higher charge's minimum (x = 0) to the lower's (x = 1). A charge's relaxation energy is its energy at the other's structure above its own minimum. Its phonon energy is from the cell's curvature along Q about that minimum, and its Huang–Rhys factor counts the phonons in its relaxation. A barrier on the curves is the least classical energy at which the two states meet, with the carrier at its band's edge. Tunnelling or a crossing off the line can make a real activation energy far lower, and a repulsive centre's field adds to it. Marcus's is (released − λ)²/4λ, for the mean relaxation energy λ, where the two are within twofold. A capture is inverted if it releases more than the final charge's relaxation energy. Light's energies are vertical ones, between the level and that band's edge. They're given where they lie in the gap and both charges keep the carrier on the defect, and don't show that it glows. A width is at half height, for a Gaussian. It takes one vibration along the line for all those in the cell, and so is narrower than they would give wherever soft and stiff ones both take part. A cross-section is for direct capture by many phonons alone, into one final structure, and is the coefficient over √(3kT/m), with the density-of-states mass. It leaves out capture through excited or hydrogen-like states, other vibrations, Auger capture and light, so a real one can be far larger. The carrier is taken to be in its band, though many oxides trap holes by themselves. A host's atom between the sites, with an empty site beside it, has sometimes just swung aside by about 1 Å, with its bonds whole. A small v is a vacancy.", "notes_with_values_in_HSE06_unless_they_name_another_method": ["Some of these results are doubtful; see the notes after them."], "band_gap_eV": {"HSE06": 3.21, "DD-r²SCAN": 3.69, "HISS": 4.06, "r²SCAN": 2.36}, "level_above_valence_band_eV": {"HSE06": 0.21, "DD-r²SCAN": 0.41, "HISS": 0.39, "r²SCAN": 0.16}, "distance_between_the_minima_u½Å": {"HSE06": 0.52, "DD-r²SCAN": 0.7, "HISS": 2.14, "r²SCAN": 0.35}, "longest_move_of_an_atom_Å": {"HSE06": 0.03, "DD-r²SCAN": 0.04, "HISS": 0.19, "r²SCAN": 0.02}, "part_of_each_relaxation_energy_from_ions_beyond_the_cell_eV": 0.14, "states": [{"charge": 0, "net_spin_μB": 2, "structure_in_HSE06": "One Mg lies on a 4-fold site of Ga, with 4 N at 2.01 to 2.08 Å. One Zn lies on a 4-fold site of Ga, with 4 N at 1.97 to 2.10 Å. Those two atoms are 3.23 Å apart.", "relaxation_is_a_rough_one_from_an_extended_curve_in": "DD-r²SCAN and HISS", "relaxation_energy_eV": {"HSE06": 0.16, "DD-r²SCAN": 0.18, "HISS": 0.59, "r²SCAN": 0.16}, "phonon_energy_meV": {"HSE06": 24, "DD-r²SCAN": 21, "HISS": 28, "r²SCAN": 29}, "Huang_Rhys_factor": {"HSE06": 2.4, "DD-r²SCAN": 3.4, "HISS": 18.0, "r²SCAN": 2.0}}, {"charge": -1, "net_spin_μB": 1, "structure_in_HSE06": "One Mg lies on a 4-fold site of Ga, with 4 N at 2.01 to 2.08 Å. One Zn lies on a 4-fold site of Ga, with 4 N at 1.98 to 2.11 Å. Those two atoms are 3.19 Å apart.", "relaxation_energy_eV": {"HSE06": 0.19, "DD-r²SCAN": 0.23, "HISS": 0.85, "r²SCAN": 0.16}, "phonon_energy_meV": {"HSE06": 37, "DD-r²SCAN": 38, "HISS": 40, "r²SCAN": 32}, "Huang_Rhys_factor": {"HSE06": 2.8, "DD-r²SCAN": 3.8, "HISS": 19.0, "r²SCAN": 2.0}}], "electron_capture": {"reaction": "Mg_Ga–Zn_Ga(0) + e⁻ → Mg_Ga–Zn_Ga(-1)", "centre": "neutral", "energy_released_eV": {"HSE06": 3.0, "DD-r²SCAN": 3.28, "HISS": 3.67, "r²SCAN": 2.21}, "barrier_rests_on_an_extended_curve_in": "HSE06, DD-r²SCAN, HISS and r²SCAN", "barrier_on_the_curves_eV": {"HSE06": "over 2.5", "DD-r²SCAN": "over 2.5", "HISS": 1.88, "r²SCAN": "over 2.5"}, "Marcus's_barrier_eV": {"HSE06": "over 2.5", "DD-r²SCAN": "over 2.5", "HISS": "over 2.5", "r²SCAN": "over 2.5"}, "emitted_light_eV": {"HSE06": 2.81, "DD-r²SCAN": 3.05, "HISS": 2.82, "r²SCAN": 2.05}, "its_width_at_0_K_eV": {"HSE06": 0.29, "DD-r²SCAN": 0.32, "HISS": 0.48, "r²SCAN": 0.28}, "absorbed_light_that_frees_the_carrier_eV": {"HSE06": 3.16, "r²SCAN": 2.36}, "doubts_on_the_cross_section": "In HSE06 the capture releases over three times its relaxation energy, where one vibration gives far too little, and other routes usually take over.", "direct_multiphonon_cross_section_at_300_K_cm²": {"HSE06": "under 1e-24", "DD-r²SCAN": "under 1e-24", "HISS": "under 1e-24", "r²SCAN": "under 1e-24"}, "in_HSE06": {"coupling_eV_per_u½Å": 0.0059, "coupling_taken_at": "Mg_Ga–Zn_Ga(0)", "Sommerfeld_factor_at_300_K": 1.0}}, "hole_capture": {"reaction": "Mg_Ga–Zn_Ga(-1) + h⁺ → Mg_Ga–Zn_Ga(0)", "centre": "attractive", "energy_released_eV": {"HSE06": 0.21, "DD-r²SCAN": 0.41, "HISS": 0.39, "r²SCAN": 0.16}, "barrier_rests_on_an_extended_curve_in": "HSE06, DD-r²SCAN and HISS", "barrier_on_the_curves_eV": {"HSE06": 0.0, "DD-r²SCAN": 0.07, "HISS": 0.02, "r²SCAN": 0.0}, "Marcus's_barrier_eV": {"HSE06": 0.0, "DD-r²SCAN": 0.05, "HISS": 0.04, "r²SCAN": 0.0}, "absorbed_light_that_frees_the_carrier_eV": {"HSE06": 0.4, "DD-r²SCAN": 0.64, "HISS": 1.23, "r²SCAN": 0.32}, "no_cross_section": "No usable electron–phonon coupling was obtained."}, "agreement_between_methods": {"the_level_lies": {"in the gap's lower half": "HSE06, DD-r²SCAN, HISS and r²SCAN"}, "the_lower_barrier_on_the_curves_is": {"the hole's": "HSE06, DD-r²SCAN, HISS and r²SCAN"}, "the_electron's_capture_is": {"inverted": "HSE06, DD-r²SCAN, HISS and r²SCAN"}, "the_hole's_capture_is": {"inverted": "HSE06, DD-r²SCAN and r²SCAN", "not inverted": "HISS"}, "range_of_λ_among_the_hybrids_as_percent_of_its_mean": 148}, "atoms_in_HSE06": {"orbital_that_takes_the_carrier": "By Löwdin's projections at x = 0.5 and one k-point, which can make like atoms differ, it has 11% on N3 (mostly p), and 28% on the half of the atoms that is furthest from the defect.", "bonds_and_near_distances_that_change_most_Å_from_0_to_-1": ["N3–Zn1 2.005 → 1.979", "N1–Zn1 1.975 → 1.999", "Ga4–N2 1.933 → 1.915", "Ga2–N3 1.942 → 1.926", "Ga1–N3 1.941 → 1.926", "Ga3–N1 1.929 → 1.915"], "columns": "atom | place at x = 0, in Å from the defect's middle | move to x = 1, in Å | moments at x = 0 and 1, in μB | Bader charges likewise", "nearest_atoms": ["Mg1 | 0.81 0.47 1.31 | -0.01 -0.01 -0.01 | 0.02 0.02 | 1.69 1.69", "Zn1 | -0.81 -0.47 -1.31 | 0.02 0.02 0.00 | 0.10 0.07 | 1.14 1.13", "N1 | -0.82 -2.37 -1.86 | -0.01 0.00 0.00 | 0.09 0.05 | -1.63 -1.65", "N2 | -2.46 0.48 -1.87 | -0.01 -0.01 0.01 | 0.11 0.06 | -1.61 -1.65", "N3 | 0.85 0.50 -1.88 | 0.00 0.00 0.00 | 0.16 0.01 | -1.58 -1.68", "N4 | 0.77 2.39 0.69 | 0.00 0.00 0.00 | 0.01 0.00 | -1.80 -1.81", "N5 | 2.45 -0.53 0.69 | 0.00 0.00 0.00 | 0.03 0.00 | -1.79 -1.81", "N6 | 0.75 0.43 3.36 | 0.00 0.00 -0.01 | 0.06 0.04 | -1.77 -1.78", "N7 | -0.93 -0.54 0.79 | -0.01 0.00 0.00 | 0.60 0.57 | -1.41 -1.43", "Ga1 | 0.78 0.46 -3.82 | 0.01 0.00 0.02 | 0.01 0.00 | 1.68 1.68", "Ga2 | 2.38 -0.49 -1.22 | 0.00 0.02 -0.01 | 0.01 0.00 | 1.68 1.68", "Ga3 | -2.42 -3.24 -1.23 | 0.00 0.01 0.00 | 0.00 0.00 | 1.69 1.69", "Ga4 | -4.01 -0.47 -1.23 | 0.00 0.01 0.00 | 0.01 0.00 | 1.69 1.69"]}, "curves_in_HSE06": {"columns": "x | Q in u½Å | the cell's energy in eV above its own minimum, of Mg_Ga–Zn_Ga(0) | of Mg_Ga–Zn_Ga(-1). Brackets mark a point that the curve leaves out, as one charge's electrons are changing their state there or before it, and a dash one that wasn't obtained.", "points": ["-9.76 | -5.09 | 2.601 | –", "-7.41 | -3.86 | 1.409 | –", "-5.33 | -2.78 | 0.667 | (1.520)", "-2.67 | -1.39 | 0.138 | 0.570", "0.00 | 0.00 | 0.000 | 0.043", "0.50 | 0.26 | 0.005 | 0.011", "1.00 | 0.52 | 0.021 | 0.000", "2.79 | 1.46 | (0.205) | 0.143", "4.66 | 2.43 | (0.670) | 0.606", "6.52 | 3.40 | (1.455) | 1.407", "8.45 | 4.41 | (2.631) | 2.608"]}, "host_crystal": {"primitive_cell_Å": ["3.1839 0.0000 0.0000", "-1.5920 2.7574 0.0000", "0.0000 0.0000 5.1846"], "supercell_matrix": [[3, -1, 1], [-2, -3, 2], [1, -2, -2]], "nearest_image_Å": 12.6, "means_over_directions_in_r²SCAN": {"optical_permittivity": 5.43, "static_permittivity": 9.95, "mean_longitudinal_optical_phonon_meV": 91}, "masses_of_one_band_and_valley_in_HSE06": {"electron": {"density_of_states": 0.2, "harmonic_mean": 0.2}, "hole": {"density_of_states": 1.4, "harmonic_mean": 0.51}}}, "notes_on_the_results": {"notes_with_values_in_HSE06_unless_they_name_another_method": ["In HSE06 and r²SCAN the carrier's orbital reaches across much of the cell, so its values may depend on the cell's size."]}, "run_times": ["HSE06 relaxation and search for lower electronic states in our DFT code, 3 runs (156 atoms): 24 to 29 s each on one H100.", "HSE06 in our DFT code: both charges' relaxations, the points of both curves, and the searches for lower electronic states (156 atoms): 204 s on one H100.", "HSE06 relaxation of the perfect supercell, and band edges in the primitive cell, in our DFT code (156 atoms): 19 s on one H200.", "HSE06 electron–phonon couplings with the band edges in our DFT code (156 atoms): 95 s on one H100.", "DD-r²SCAN in our DFT code: both charges' relaxations, the points of both curves, and the searches for lower electronic states (156 atoms): 345 s on one H100.", "DD-r²SCAN relaxation of the perfect supercell, and band edges in the primitive cell, in our DFT code (156 atoms): 17 s on one H200.", "HISS in our DFT code: both charges' relaxations, the points of both curves, and the searches for lower electronic states (156 atoms): 327 s on one H100.", "HISS relaxation of the perfect supercell, and band edges in the primitive cell, in our DFT code (156 atoms): 28 s on one H200.", "r²SCAN in our DFT code: both charges' relaxations, the points of both curves, and the searches for lower electronic states (156 atoms): 927 s on 32 vCPUs (AMD EPYC 9755).", "r²SCAN relaxation of the perfect supercell, and band edges in the primitive cell, in our DFT code (156 atoms): 12 s on one H200."]}